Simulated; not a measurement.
{"formula": "Pd2IrTe6", "space_group": "P-31m", "property": "Mössbauer parameters", "of": {"nucleus": "193Ir"}, "method": {"name": "r²SCAN+rVV10", "program": "dft", "known_error": "These runs use's own PAW data, which differ from the ground state's."}, "notes": ["Spin–orbit coupling is left out, which can move the gradients at and beside Ir and Te. In our tests it moved some heavy elements' by next to nothing, and Bi's in Bi₂Se₃ by over half."], "structure": {"cell": {"a": 6.968, "c": 5.233}, "sites": [["Pd", "2c", "1/3", "2/3", 0], ["Ir", "1a", 0, 0, 0], ["Te", "6k", 0.3266, 0, 0.2596]], "relaxed_in": "r²SCAN+rVV10", "starting_structure": "a guess, made by putting other elements into another crystal's structure, and relaxing or resizing it with learned potentials"}, "values": {"sites": {"Ir": {"isomer_shift_mm_per_s": -0.63, "quadrupole_splitting_mm_per_s": 1.15, "Vzz_1e21_V_per_m2": 7.43, "asymmetry": 0, "Vzz_axis": "along c"}}}, "ground_state": {"method": "r²SCAN+rVV10", "program": "dft", "energy_above_hull_meV_per_atom": 0, "magnetic_order": "none"}, "notes_on_the_results": {"notes": ["The parameters are for atoms at rest. Velocities are for the γ ray of 73 keV. The splitting has the sign of eQVzz, for the ground level's tabulated quadrupole moment Q of +751 mb (Stone, IAEA, INDC(NDS)-0833, 2021).", "By Löwdin's projections in the DFT code, Ir's d orbitals hold 8.13 electrons, and dxy + dx²−y² − (dxz + dyz)/2 − dz² is −0.02, with z along the axis of Vzz. These counts move charge from anions to cations, so they compare only between sites with like neighbours, and to about 0.03 electron. A positive imbalance makes Vzz more positive, but uneven p orbitals, which aren't counted, often outweigh it.", "The isomer shift is against Ir metal, from the density at the nucleus by a straight line that is fitted to the measured shifts of 7 sites. So few sites make the known error itself unsure, and five of them are complex ions, which we calculated in salts of our own choice."]}, "run_times": {"this_property": ["r²SCAN+rVV10 single point with electric field gradients (9 atoms, 2,304 k-points): 79 s on 4 vCPUs (Intel Xeon).", "r²SCAN+rVV10 single point with electric field gradients on a coarser k-mesh as a check (9 atoms, 972 k-points): 64 s on 4 vCPUs (Intel Xeon).", "r²SCAN+rVV10 single point (9 atoms, 490 k-points): 12 s on 16 vCPUs (AMD EPYC).", "Together these used 13 vCPU-minutes."]}}